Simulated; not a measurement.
{"formula": "Sr(OH)Cl", "space_group": "P6_3mc", "property": "Seebeck coefficient against doping and temperature", "of": {"carriers": "holes"}, "method": {"name": "Boltzmann equation at a constant relaxation time, on HSE06's bands with spin–orbit coupling, as our own script fitted them to its levels and r²SCAN's", "program": "The DFT code and BoltzTraP2 26.3.1", "known_error": "In our only tests with gaps over 1 eV in r²SCAN, on three oxides and TiCoSb, whose gaps reach 2.2 eV, it fell short of all 14 measured coefficients, typically by a third. Our checks add no k-points between the lines that a note describes, so a value can occasionally be off by several times what they show, above all where many bands cross near an edge, as in a supercell."}, "notes": ["Each mass is that of one parabolic band with as many holes and the same conductivity or Seebeck coefficient.", "The values without an axis are for grains of all orientations side by side.", "While one sign of carrier conducts, the coefficient depends on how the relaxation time changes with energy, and not on its length. The second set of values has scattering in proportion to the density of states, which in doped crystals missed measurements by more, nearly always falling short, and sometimes had the wrong sign.", "Doping only moves the Fermi level in the static crystal's bands, which is crude at 10²¹ per cm³. Phonon drag and polarons are left out, and whether the crystal can be so doped or so heated isn't calculated.", "The remaining notes are on the crystal's structure and ground state.", "The gap in r²SCAN is typically 20 to 30% too narrow, by our tests."], "caution": "Some of these results are doubtful; see the notes after them.", "values": {"net_doping_per_cm3": [1e+18, 1e+19, 1e+20, 1e+21], "seebeck_coefficient_microvolt_per_K": {"300 K": [745, 547, 355, 186], "600 K": [869, 671, 473, 280], "900 K": [918, 720, 522, 325]}, "seebeck_coefficient_with_scattering_by_density_of_states_microvolt_per_K": {"300 K": [606, 409, 220, 83], "600 K": [765, 567, 370, 188], "900 K": [854, 656, 458, 268]}, "seebeck_coefficient_by_axis_microvolt_per_K": {"a": {"300 K": [723, 525, 336, 184], "600 K": [872, 674, 477, 286], "900 K": [923, 724, 526, 330]}, "c": {"300 K": [762, 563, 368, 188], "600 K": [867, 668, 470, 276], "900 K": [null, null, null, null]}}, "conductivity_over_relaxation_time_1e18_per_ohm_m_s": {"300 K": [0.0051, 0.051, 0.5, 4.5], "600 K": [0.0032, 0.032, 0.32, 3.0], "900 K": [0.0025, 0.025, 0.25, 2.4]}, "conductivity_over_relaxation_time_by_axis_1e18_per_ohm_m_s": {"a": {"300 K": [0.0033, 0.032, 0.31, 2.5], "600 K": [0.0019, 0.019, 0.19, 1.8], "900 K": [0.0015, 0.015, 0.15, 1.5]}, "c": {"300 K": [0.0088, 0.088, 0.88, 8.3], "600 K": [0.0058, 0.058, 0.58, 5.5], "900 K": [null, null, null, null]}}, "fermi_level_below_the_valence_band_top_eV": {"300 K": [-0.14, -0.09, -0.02, 0.05], "600 K": [-0.38, -0.26, -0.14, -0.02], "900 K": [-0.64, -0.46, -0.28, -0.1]}, "conductivity_mass_in_electron_masses": {"300 K": [5.5, 5.5, 5.6, 6.3], "600 K": [8.8, 8.8, 8.8, 9.3], "900 K": [11, 11, 11, 12]}, "seebeck_mass_in_electron_masses": {"300 K": [7.0, 7.0, 7.3, 8.5], "600 K": [9.2, 9.2, 9.2, 9.4], "900 K": [9.0, 9.0, 9.0, 8.9]}, "highest_power_factor_over_relaxation_time_1e10_W_per_m_K2_s": {"300 K": 15, "600 K": 24, "900 K": 26}, "doping_at_that_power_factor_per_cm3": {"300 K": 1e+21, "600 K": 1e+21, "900 K": 1e+21}, "seebeck_coefficient_at_that_power_factor_microvolt_per_K": {"300 K": 186, "600 K": 280, "900 K": 325}, "gap_of_these_bands_eV": 6.55}, "structure": {"cell": {"a": 4.152, "c": 9.944}, "sites": [["Sr", "2b", "1/3", "2/3", 0], ["O", "2a", 0, 0, 0.066], ["H", "2a", 0, 0, 0.1631], ["Cl", "2b", "1/3", "2/3", 0.3124]], "relaxed_in": "r²SCAN", "starting_structure": "a calculated one from the Materials Project"}, "ground_state": {"method": "r²SCAN", "program": "dft", "energy_above_hull_meV_per_atom": 0, "magnetic_order": "none"}, "notes_on_the_results": {"notes": ["The holes are so heavy that they may hop rather than move in bands, which the calculation assumes.", "The bands are r²SCAN's, corrected by a fit to HSE06's own levels at 58 k-points. Near the edges the fit misses a point that is left out of it by about 3 meV, on average.", "The bands have a gap of 6.55 eV, against a gap of 5.69 eV in r²SCAN with spin–orbit coupling.", "Within 0.3 eV of their top, the valence bands have maxima at Γ (one valley), at Γ (one valley, 0.07 eV lower), at A (one valley, in one spin–orbit branch, 0.11 eV lower), at H (2 valleys, 0.12 eV lower) and further off at other points. Valleys with a barrier of under 15 meV between them count as one. Where the coupling parts the spins, a valley that is named for a point may lie beside it. Where two bands cross, the interpolation can make the crossing look like a valley.", "The sums count the calculated bands' states within 1.2 eV of the band edges, with BoltzTraP2's limit on the Fermi function's argument (fd._FD_XMAX) set to 60. For the second set, our script finds the mean squared velocity at each energy in bins of 0.005 meV, on up to eight randomly shifted k-meshes.", "BoltzTraP2 interpolated the bands from 153 k-points that symmetry leaves distinct, and misses further points near the edges by about 1 meV. The crystal's lattice planes lie up to 9.9 Å apart, so each k-point near a band edge was put on a line of 16 across the zone, at right angles to those planes. As a check, the sums were repeated with lines of half as many, and with a Fourier series that is smoother from one line to the next, each time with other random shifts. That changes the given tables of Seebeck coefficients and conductivities by 5% or less, with a coefficient's size taken as at least 86 μV/K and at most 500. Any that it changes by over 5%, or doesn't give, is null, as is an axis's coefficient wherever its conductivity is. So is any mass or power factor that rests on one, or itself changes by over 10%, or whose best doping isn't settled.", "The highest power factor is sought among the dopings of 10¹⁷ to 10²¹ per cm³ that give the coefficient the carriers' own sign, and leave the Fermi level within 0.5 eV of the gap. At 300, 600 and 900 K it is still rising at one of those limits."]}, "run_times": {"this_property": ["r²SCAN+SOC single point with band energies, 2 runs (8 atoms, 108 k-points): 11 s (bands at 67 k-points) and 22 s (bands at 36 k-points) on 16 vCPUs (Intel Xeon).", "r²SCAN+SOC single point with band energies, 3 runs (8 atoms, 108 k-points): from 9 s (bands at 10 k-points) to 20 s (bands at 3 k-points) on 4 vCPUs, summing to 45 s.", "Gaussian-process model of a hybrid's correction to the bands, 3 runs: 1 to 2 s each on 4 vCPUs (AMD EPYC), summing to 5 s.", "HSE06+SOC single point with band energies, 2 runs (8 atoms, 50 k-points, light settings): 2.4 min (bands at 28 k-points) and 3.1 min (bands at 20 k-points) on 16 vCPUs (Intel Xeon).", "r²SCAN+SOC single point with band energies (8 atoms, 108 k-points, bands at 106 k-points): 16 s on 16 vCPUs (Intel Xeon).", "BoltzTraP2, band interpolation and Boltzmann transport, 3 runs (8 atoms, 22 bands): from 52 s (153 irreducible k-points) to 63 s (93 irreducible k-points) on 4 vCPUs (AMD EPYC), summing to 2.9 min.", "BoltzTraP2, band interpolation and search for valleys (8 atoms, 22 bands, 53 irreducible k-points): 5 s on 4 vCPUs (AMD EPYC).", "Together these used 1.9 vCPU-hours."]}}